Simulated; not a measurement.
{"formula": "CaVSeO6", "space_group": "P-31c", "property": "infrared spectrum", "method": {"name": "r²SCAN, from the harmonic vibrations at Γ and the Born charges, with those charges from Berry phases, and with the electronic permittivity in HSE06", "program": "dft", "known_error": "In our tests of r²SCAN on 200 measured infrared and Raman lines of 41 crystals, half of the frequencies were within 1.6% and nine in ten within 7%, soft ones worst, but no intensity was compared with a measurement; none of those tests was on a magnet."}, "notes": ["In our tests HSE06's electronic permittivity was 5% below the measured one in MnO, and 7 to 25% below PBEsol+U's in four oxides.", "By symmetry, the optical modes are 3A1g + 8Eg, seen in Raman spectra alone; 5A2u + 9Eu, seen in infrared spectra alone; and 4A1u + 5A2g, seen in neither.", "Only a few kinds of bond are examined in naming a mode's motion, so it may also stretch others.", "The magnetic order has less symmetry than the atoms, and the modes are averaged over its domains, so any splitting that it causes is left out.", "The lines are at their harmonic, transverse frequencies. Stability away from Γ wasn't calculated. Intensities are areas, averaged over directions and for a mole of the formula as it's written. A relative one has the largest as 100, and is null where symmetry forbids the line. Brackets give the direction of the field that is absorbed. Only the main shares of the kinetic energy are given.", "The remaining notes are on the crystal's structure and ground state.", "r²SCAN can choose the wrong magnetic order, or give one to a crystal that really has none."], "caution": "Some of these results are doubtful; see the notes after them.", "structure": {"cell": {"a": 4.958, "c": 9.994}, "sites": [["Ca", "2b", 0, 0, 0], ["V", "2c", "1/3", "2/3", 0.25], ["Se", "2d", "2/3", "1/3", 0.25], ["O", "12i", 0.0164, 0.3907, 0.6464]], "relaxed_in": "r²SCAN", "starting_structure": "a calculated one from the Alexandria database"}, "values": {"infrared_active_lines": 14, "strongest_line_cm-1": 333, "its_intensity_km_per_mol": 1892, "total_intensity_km_per_mol": 7035, "highest_polar_longitudinal_frequency_cm-1": 763, "lines": [{"frequency_cm-1": 79, "symmetry": "Eg", "relative_intensity": null, "raman_active": true, "kinetic_energy": "O 42%, Se 36%, V 22%"}, {"frequency_cm-1": 126, "symmetry": "A2g", "relative_intensity": null, "raman_active": false, "kinetic_energy": "O 43%, Se 37%, V 20%"}, {"frequency_cm-1": 161, "symmetry": "Eu (⊥ c)", "relative_intensity": 0, "raman_active": false, "kinetic_energy": "Ca 97%"}, {"frequency_cm-1": 177, "symmetry": "A2u (∥ c)", "relative_intensity": 4, "raman_active": false, "kinetic_energy": "Se 39%, V 37%"}, {"frequency_cm-1": 179, "symmetry": "A2g", "relative_intensity": null, "raman_active": false, "kinetic_energy": "V 57%, Se 41%"}, {"frequency_cm-1": 182, "symmetry": "Eu (⊥ c)", "relative_intensity": 20, "raman_active": false, "kinetic_energy": "Ca 83%"}, {"frequency_cm-1": 197, "symmetry": "A2u (∥ c)", "relative_intensity": 7, "raman_active": false, "kinetic_energy": "Ca 41%, O 36%, V 17%"}, {"frequency_cm-1": 224, "symmetry": "Eu (⊥ c)", "relative_intensity": 0, "raman_active": false, "kinetic_energy": "O 96%"}, {"frequency_cm-1": 244, "symmetry": "Eg", "relative_intensity": null, "raman_active": true, "kinetic_energy": "O 97%"}, {"frequency_cm-1": 278, "symmetry": "A1u", "relative_intensity": null, "raman_active": false, "kinetic_energy": "Ca 93%"}, {"frequency_cm-1": 282, "symmetry": "A2g", "relative_intensity": null, "raman_active": false, "kinetic_energy": "O 92%"}, {"frequency_cm-1": 291, "symmetry": "A2u (∥ c)", "relative_intensity": 9, "raman_active": false, "kinetic_energy": "O 63%, Ca 29%"}, {"frequency_cm-1": 321, "symmetry": "A1u", "relative_intensity": null, "raman_active": false, "kinetic_energy": "O 95%"}, {"frequency_cm-1": 333, "symmetry": "Eg", "relative_intensity": null, "raman_active": true, "kinetic_energy": "V 53%, O 46%", "motion": "stretches V–O"}, {"frequency_cm-1": 333, "symmetry": "Eu (⊥ c)", "relative_intensity": 100, "raman_active": false, "kinetic_energy": "V 52%, O 45%", "motion": "stretches V–O"}, {"frequency_cm-1": 335, "symmetry": "A1g", "relative_intensity": null, "raman_active": true, "kinetic_energy": "O 100%"}, {"frequency_cm-1": 364, "symmetry": "Eu (⊥ c)", "relative_intensity": 55, "raman_active": false, "kinetic_energy": "O 75%, Se 24%"}, {"frequency_cm-1": 373, "symmetry": "Eg", "relative_intensity": null, "raman_active": true, "kinetic_energy": "O 70%, Se 30%"}, {"frequency_cm-1": 438, "symmetry": "Eu (⊥ c)", "relative_intensity": 84, "raman_active": false, "kinetic_energy": "O 59%, Se 32%"}, {"frequency_cm-1": 448, "symmetry": "Eg", "relative_intensity": null, "raman_active": true, "kinetic_energy": "O 69%, Se 24%"}, {"frequency_cm-1": 525, "symmetry": "Eu (⊥ c)", "relative_intensity": 29, "raman_active": false, "kinetic_energy": "O 87%", "motion": "stretches V–O"}, {"frequency_cm-1": 529, "symmetry": "Eg", "relative_intensity": null, "raman_active": true, "kinetic_energy": "O 87%", "motion": "stretches V–O"}, {"frequency_cm-1": 549, "symmetry": "Eu (⊥ c)", "relative_intensity": 17, "raman_active": false, "kinetic_energy": "O 96%", "motion": "stretches Se–O"}, {"frequency_cm-1": 556, "symmetry": "Eg", "relative_intensity": null, "raman_active": true, "kinetic_energy": "O 95%", "motion": "stretches Se–O"}, {"frequency_cm-1": 570, "symmetry": "A2u (∥ c)", "relative_intensity": 7, "raman_active": false, "kinetic_energy": "O 95%", "motion": "stretches Se–O"}, {"frequency_cm-1": 572, "symmetry": "A2g", "relative_intensity": null, "raman_active": false, "kinetic_energy": "O 98%", "motion": "stretches Se–O"}, {"frequency_cm-1": 619, "symmetry": "A1g", "relative_intensity": null, "raman_active": true, "kinetic_energy": "O 100%", "motion": "stretches Se–O"}, {"frequency_cm-1": 622, "symmetry": "A1u", "relative_intensity": null, "raman_active": false, "kinetic_energy": "O 100%", "motion": "stretches Se–O"}, {"frequency_cm-1": 664, "symmetry": "A2u (∥ c)", "relative_intensity": 39, "raman_active": false, "kinetic_energy": "O 61%, V 22%, Se 16%", "motion": "stretches V–O"}, {"frequency_cm-1": 688, "symmetry": "Eu (⊥ c)", "relative_intensity": 0, "raman_active": false, "kinetic_energy": "O 95%", "motion": "stretches Se–O"}, {"frequency_cm-1": 695, "symmetry": "Eg", "relative_intensity": null, "raman_active": true, "kinetic_energy": "O 95%", "motion": "stretches Se–O"}, {"frequency_cm-1": 712, "symmetry": "A1g", "relative_intensity": null, "raman_active": true, "kinetic_energy": "O 100%"}, {"frequency_cm-1": 713, "symmetry": "A1u", "relative_intensity": null, "raman_active": false, "kinetic_energy": "O 98%"}, {"frequency_cm-1": 756, "symmetry": "A2g", "relative_intensity": null, "raman_active": false, "kinetic_energy": "O 65%, V 20%, Se 16%", "motion": "stretches V–O"}]}, "ground_state": {"method": "r²SCAN", "program": "dft", "energy_above_hull_meV_per_atom": 140, "magnetic_order": "antiferromagnetic"}, "notes_on_the_results": {"notes": ["The second strongest line, at 438 cm⁻¹, is 84% as strong as the strongest, so a small error could make them change places.", "The Born charges, as means over directions and each element's atoms, are 2.71 for Ca, 3.86 for V, 4.86 for Se and −1.91 for O. A line's dipole needn't follow from the mean Born charges, since their principal values run from 2.51 to 4.53 for V, from 2.46 to 6.06 for Se and from −2.80 to −1.02 for O.", "The remaining notes are on the crystal's structure and ground state.", "In its magnetic order, a distortion strains the crystal by up to 0.2%, which is averaged out in the structure that is given.", "Without a U, the gap in r²SCAN of a compound with moments on an open d shell can be several times too narrow."]}, "run_times": {"this_property": ["r²SCAN finite-difference Γ-point phonons with their ground state (36 atoms, 60 k-points, spin-polarised): 59 min on 16 vCPUs (Intel Xeon).", "r²SCAN single point with Berry-phase polarisation, 55 runs (36 atoms, 200 k-points, spin-polarised): 1.8 to 6.5 min each on 16 vCPUs, summing to 4.0 h.", "HSE06 single point (36 atoms, 24 k-points, spin-polarised): 2.4 min on 16 vCPUs (Intel Xeon).", "HSE06 DFPT permittivity and Born charges with their ground state (36 atoms, 24 k-points, further k-points of its own for the field's response, spin-polarised): 39 min on 32 vCPUs (Intel Xeon).", "Together these used 101 vCPU-hours."]}}